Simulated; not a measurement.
{"formula": "SnS2", "space_group": "P-3m1", "property": "point defect", "of": {"defect": "Cl on S's site"}, "method": {"name": "HSE06 supercell at one k-point, with the atoms relaxed from where r²SCAN+rVV10 left them after a search in PBEsol, and corrected for its size, with r²SCAN+rVV10's changes of energy in a larger supercell of 108 atoms", "program": "VASP 6.6.1, with our DFT code for the band gap and the permittivities, and pydefect 0.10.1 for the correction", "known_error": "Twenty donors' levels were 0.13 eV from measured ones on average, but the eight deeper than 0.1 eV were 0.3 off and the worst 1.2; those tests had no larger supercell and no relaxation in the hybrid."}, "notes": ["Charges from +1 to −1 were calculated, in a supercell of 54 atoms whose images lie 11.0 Å apart. There, at one mean-value k-point, away from Γ, VASP relaxed eight defect structures with PBEsol, and then, with r²SCAN+rVV10, the best at each charge that the defect held. A relaxation stops, often at its first step in the second functional, once it is predicted to gain under 4 meV more in the first or 8 meV in the second, and that gain is counted. One that runs out of steps may have up to 50 meV left. The size correction (after Kumagai and Oba) uses a static permittivity of 5.6 to 17.0 by axis.", "Only the nearest neighbours are listed, so longer bonds may be left out.", "The remaining notes are on the crystal's structure and ground state.", "The gap in r²SCAN+rVV10 is typically 20 to 30% too narrow, by our tests."], "caution": "Some of these results are doubtful; see the notes after them.", "structure": {"cell": {"a": 3.661, "c": 5.965}, "sites": [["Sn", "1a", 0, 0, 0], ["S", "2d", "1/3", "2/3", 0.2455]], "relaxed_in": "r²SCAN+rVV10", "starting_structure": "a calculated one from the Materials Project"}, "values": {"host_band_gap_eV": 2.4, "stable_charges": [1, 0], "further_charges_may_be_stable": true, "transition_levels": [{"charges": "+1/0", "above_valence_band_eV": 2.35, "below_conduction_band_eV": 0.05}]}, "ground_state": {"method": "r²SCAN+rVV10", "program": "our DFT code", "energy_above_hull_meV_per_atom": 0, "magnetic_order": "none"}, "notes_on_the_results": {"notes": ["VASP then relaxed the perfect cell and four of the defect's structures in HSE06, on the same lattice but without dispersion forces. The perfect cell's atoms moved by up to 0.02 Å, which gained 0.11 eV, and the defect's structures were given the same moves beforehand. The valence-band top is the perfect cell's highest level, moved by r²SCAN's step from its k-point to the true top. The gap of 2.40 eV is HSE06's by our DFT code on r²SCAN's structure, plus the 0.08 eV by which relaxing widened it at the cell's k-point. These values leave out spin–orbit coupling, which hardly changes the ground state's gap.", "With r²SCAN+rVV10, VASP also relaxed the states that are stable or nearly so in a larger supercell, of 108 atoms whose images lie 14.0 Å apart, and corrected them likewise. That changed their energies by −0.06 eV at +1 and +0.12 eV at 0. HSE06 wasn't run in that cell, and its energies at those charges are given the same changes. A still larger cell might move a level by up to as much again, either way.", "As the Fermi level rises through the gap, the defect's charge goes from +1 to 0. (+1/0) lies 2.35 eV above the valence-band top and 0.05 eV below the conduction-band bottom. No negative state was found to be stable in the gap (but no starting structure put a second electron into the first one's distortion).", "Counting from the valence-band top, the study from r²SCAN+rVV10's energies, in HSE06's gap of 2.32 eV on r²SCAN's structure, has (+1/0) at 2.07 eV. That study's energy at a charge of 0 isn't plain r²SCAN's, whose self-interaction tends to spread a carrier. The trapped electron's energy is taken from its orbital, as calculated in the same structure without that carrier. Not all of that study's levels are settled.", "At a charge of +1, it has 3 Sn at 2.72 to 2.77 Å, where S had 3 Sn at 2.56 Å. At a charge of 0, with one unpaired electron and 33% of the atoms' spin on one Sn, it has 3 Sn at 2.70 to 2.86 Å, where S had 3 Sn at 2.56 Å.", "The defect's own relaxation in HSE06 gained 0.00 eV at +1, 0.00 eV at 0 and 0.01 eV at −1."]}, "run_times": {"this_property": ["Our DFT code, r²SCAN single point, 2 runs (3 atoms): 4 s (196 k-points) and 5 s (700 k-points) on 4 vCPUs (AMD EPYC).", "Our DFT code, r²SCAN single point with band energies, 4 runs (3 atoms): from 3 s (196 k-points, bands at 32 k-points) to 4 s (288 k-points, bands at 4 k-points) on 4 vCPUs (AMD EPYC), summing to 15 s.", "Our DFT code, HSE06 single point with band energies (3 atoms, 196 k-points, bands at 6 k-points): 25 s on 16 vCPUs (AMD EPYC).", "Our DFT code, r²SCAN DFPT Γ-point phonons, permittivity and Born charges with their ground state (3 atoms, 243 k-points, 243-point k-mesh for the density and further k-points of its own for the field's response): 14 s on 4 vCPUs (AMD EPYC).", "pydefect, finite-size charge corrections, 16 runs: 2 to 5 s each on 4 vCPUs, summing to 44 s.", "Its runs, timed or not, include those on the perfect crystal, and the semilocal search for the defect's structures."]}}